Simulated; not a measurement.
{"formula": "Y2Cu2Zn", "space_group": "Immm", "property": "optical response and colour of a metal", "method": {"name": "r²SCAN", "program": "dft", "known_error": "In our tests on 21 metals, its reflectance near 633 nm missed the measured one by 4 percentage points in the median, but by 19 to 28 in copper, TiN and AuAl₂, and in an earlier test by 38 in VN."}, "notes": ["The spectrum is that of independent particles, without local fields or spin–orbit coupling. The free electrons' damping isn't calculated, but taken as 0.1 eV. The transitions between bands are smeared by 0.1 eV, and their lifetimes, which would smooth peaks and dips, are left out.", "A reflectance is a flat surface's at normal incidence, and the colour is that of its mirror reflection in daylight. They and ε are means over polarisations. The film is free-standing and has that mean ε, and the sunlight is AM1.5G. The sphere is far smaller than the wavelength, and a value for a range is a mean over photon energy.", "r²SCAN puts the filled d bands of Cu too high, so any transitions from them begin too low, in a true metal by some tenths of an eV. These are the figures of the magnetic order that is given, and can change much with that order. The plasma energy and colour can be far off if the moments are false.", "The lowest plasmon is taken as the first energy at which ε₁ rises through zero with an ε₂ under 2, or under 5 if that zero is sharp. The strongest peak of energy loss can lie far higher. Over 8 eV ε₁ often grazes zero, so the plasmon can be many eV wide, and another zero could have counted. Its energy hasn't been tested against measurement."], "caution": "The crystal's structure or ground state is in some doubt; see the notes after the results.", "values": {"unscreened_plasma_energy_of_free_electrons_eV": 4.1, "least_unscreened_plasma_energy_over_polarisations_eV": 3.49, "polarisation_of_plasmon_and_onset": "along a", "lowest_plasmon_eV": 12.89, "interband_onset_eV": null, "reflectance_percent": {"450 nm": 50, "550 nm": 66, "633 nm": 70, "650 nm": 71}, "permittivity_at_633_nm": {"ε1": -12, "ε2": 13}, "interband_ε2": {"0.5 eV": 73, "0.75 eV": 64, "1 eV": 47, "1.25 eV": 33, "1.5 eV": 22, "2 eV": 12, "3 eV": 4.6, "5 eV": 6.2}, "plasmonic_quality_−ε1/ε2_at_633_nm": 0.92, "colour_CIELAB": {"L*": 85, "a*": -3, "b*": 14, "C*": 14}, "sunlight_absorbed_by_an_opaque_piece_percent": 33, "daylight_through_a_10_nm_film_percent": 35, "width_of_hyperbolic_range_eV": 0.0, "absorption_of_a_small_sphere_in_water_um2_per_um3": {"400 to 700 nm": 31, "700 to 1350 nm": 4.2}, "mean_interband_ε2_from_800_to_2500_nm": 47}, "structure": {"cell": {"a": 4.229, "b": 5.519, "c": 8.373}, "sites": [["Y", "4i", 0, 0, 0.2964], ["Cu", "4g", 0, 0.2719, 0], ["Zn", "2b", 0, 0.5, 0.5]], "relaxed_in": "r²SCAN", "starting_structure": "a calculated one from the Alexandria database"}, "ground_state": {"method": "r²SCAN", "program": "dft", "energy_above_hull_meV_per_atom": 23, "magnetic_order": "ferromagnetic", "kind_of_order_is_decided_in_this_method": false}, "notes_on_the_results": {"notes": ["The free electrons' plasma energy is 4.10 eV (4.5 along a, 4.2 along b and 3.5 along c). The plasmon is given for light polarised along a, where the crystal conducts best. That polarisation's ε₁ first rises through zero at 2.75 eV, but with an ε₂ of 3.4 that is too damped to count as a plasmon. With such a loss a zero counts only if its width is under a fifth of its energy, and this one's width is 0.62 eV. The lowest zero that is sharp, or has little loss, is the plasmon at 12.89 eV.", "Up to 8 eV, the mean ε₂ of the transitions between bands has a local peak of 8.1 at 4.4 eV. For light polarised along a, the ε₂ of the transitions between bands is already over 1 at 0.3 eV, the lowest energy that is looked at, so no onset is given. A clear window, in which it stays under 1 just above the plasmon, is looked for only where the plasmon lies under 5 eV.", "At 633 nm, depending on the polarisation, it reflects 72% along a, 72% along b and 65% along c, a contrast of 7 points.", "Between 0.5 and 5 eV, a small sphere of it in water absorbs with its most prominent peak at 2.96 eV, where its cross-section for each volume is 49 μm² per μm³ and ε is −1.8 + 4.5i for the polarisation that absorbs most. By 5 eV that cross-section has risen further, to 80. The sphere's plasmon needs ε₁ near −3.5 and a small ε₂.", "From 2.75 eV to 4.59 eV, ε₁ is negative for one polarisation and positive for another, and that is the widest of several such stretches. But to count as hyperbolic it has to be larger in size than ε₂ in both, and no such range is 0.05 eV wide. Within that stretch it comes nearest at 3.14 eV, where ε is 3.0 + 5.1i along a, −3.5 + 5.8i along b and 0.19 + 4.5i along c.", "The remaining notes are on the crystal's structure and ground state.", "Learned potentials relaxed some other structures of this formula and put them higher, and DFT didn't calculate them, so one may still be lower.", "The magnetic order is undecided, since the lowest states are too close to rank with confidence. DFT often gives a metal weak moments that the real one lacks, so this one's may not be real."]}, "run_times": {"this_property": ["r²SCAN single point with independent-particle optics (5 atoms, 864 k-points, 39 empty bands, spin-polarised): 17 min on 4 vCPUs (AMD EPYC)."]}}